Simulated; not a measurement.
{"material": "amorphous SiO₂/largely crystalline HfO₂ with an oxide layer of 50% V and 50% Y, at 3.6×10¹⁴ cations/cm²", "family": "thinner and thicker dipole layers between amorphous silica and largely crystalline hafnia", "design": {"dopant": "V", "codopant": "Y", "share": 50, "cations": 4}, "added_cations_1e14_per_cm2": {"V": 1.81, "Y": 1.81}, "method": "Learned potentials made this structure. NEP89 quenched the two films, and PET-MAD relaxed them, and then, with every mass set to 25 u, melted the middle of the stack at 5000 K, held it at 3200 K for 4.5 ps, cooled it to 1400 K in 9 ps and then to 100 K, and relaxed it. r²SCAN at 500 eV (PAW, Γ point, dipole correction) then relaxed it for up to 12 steps, towards 0.12 eV/Å. Atoms tagged 0 stayed where the potentials put them, and those tagged 2 moved as one body. The undoped stacks' and crystalline oxides' values were calculated beforehand in the DFT code, with the same PAW files. A threshold shift is the vacuum step of a blank, which is the same stack with a layer of HfO₂, less this stack's. The blank's layer has as many cations as this one. What HSE06 adds to the blank is taken from a blank with eight. No cell was tested for whether bonds still join the silica to the hafnia.", "check_against_measurements": "At this dose the method failed its check. With La, Al and Y, mean shifts from the blank were 0.165 V off, where predicting no shift gives 0.166, though the three came out in the measured order. From the stack with no layer, which wasn't the check's zero, they were 0.05 V off. The measured values were interpolated or scaled from other doses, and the other elements and quantities are unchecked at this one. No measured shift was compared for V. Measured with Y alone, in other stacks: −0.14 V for 0.1 nm of its oxide, and −0.22 V for 0.7 nm (Zheng et al., IEEE Transactions on Electron Devices, 2022).", "limits": "There is no silicon channel, gate metal or fixed charge, and the layer was put at the interface by hand. The potentials have no explicit long-range electrostatics. PET-MAD's energies favour large dipoles more than r²SCAN's do, so it probably exaggerates differences between layers. The slab's free faces can set its gap. The melt's height is fixed by an assumed volume for each oxide, which the added thickness mostly repeats.", "note": "This is one small glass. Its step scatters from glass to glass by 0.6 to 1.2 V, depending on the layer, so only the mean of many is a prediction. A state's shares are as the DFT code divides it among the atoms, and another division would give other shares.", "zero_of_the_shifts": "The blank only adds HfO₂ to HfO₂, which should shift nothing, yet its vacuum step lies 0.21 ± 0.05 V from that of the stack with no layer, for an unknown cause. So the zero of these shifts is unsure by about that much, and those from the blank were mostly more negative than the measured ones. This layer's mean shift is negative from the blank and positive from the stack with no layer, so the calculation doesn't show which way it moves a threshold.", "threshold_shift_of_all_cells_V": {"mean": -0.202, "standard_error": 0.075, "cells": 128, "mean_from_the_stack_with_no_layer": 0.011}, "r2SCAN": {"vacuum_step_hafnia_less_silica_eV": -1.752, "slab_gap_eV": 2.435, "highest_filled_state_shares": {"Si": 0.0, "O": 0.93, "Hf": 0.04, "V": 0.01, "Y": 0.02}, "lowest_empty_state_shares": {"Si": 0.01, "O": 0.28, "Hf": 0.0, "V": 0.69, "Y": 0.01}, "threshold_shift_V": -0.184, "largest_force_left_eV_per_angstrom": 0.065, "dopants": {"V": {"effective_coordination_number": 3.82, "oxygen_bond_angstrom": 1.704, "share_of_its_oxygens_on_Si": 0.38, "share_of_its_oxygens_on_Hf": 0.38}, "Y": {"effective_coordination_number": 3.79, "oxygen_bond_angstrom": 2.164, "share_of_its_oxygens_on_Si": 0.62, "share_of_its_oxygens_on_Hf": 0.12}}, "Si_O_Si_bridges": 43, "oxygens_on_one_Si": 10, "O_O_bonds": 0}, "structure_from_the_learned_potentials": {"cell_angstrom": [10.5, 10.5, 28.0], "elements": "Si O O O O Si Si O O O Si O Si O O Si Si O Si Si O O O O O O O Si O O Si O O O O O O O Si O Si Si O O Si O Si O O O O Si O O O O Si O O O Si O O Si O O Si O O Si Si Si O Hf Hf O O O O O O O O Hf O Hf O O O O O Hf O Hf O Hf O O O O O Hf Hf O O Hf Hf O O O O O Hf Hf O O O O Hf Hf O O O O Hf Hf O O O O Hf Hf O O Hf Hf O Hf Hf O O O Hf O V Y O O O O V O O O O Y", "tags": "000001011011011100101010101100101100001101100101011011011110000110100100221222121111112221212121122121112212111222111122122112111222222112212211111111111111", "positions_angstrom": [[2.89, 8.423, 5.746], [7.888, 6.806, 6.094], [8.286, 2.009, 7.073], [9.665, 8.575, 5.598], [4.387, 8.602, 5.171], [8.14, 7.134, 13.532], [6.776, 9.222, 8.628], [4.332, 3.802, 9.544], [8.976, 3.159, 12.717], [8.072, 8.752, 7.764], [0.151, 6.589, 11.914], [10.111, 3.803, 9.778], [1.938, 3.24, 6.813], [7.191, 10.491, 9.521], [0.297, 5.059, 12.404], [9.189, 5.195, 9.82], [1.843, 8.073, 8.287], [3.144, 2.26, 6.334], [0.972, 4.854, 15.607], [1.388, 6.0, 6.288], [5.895, 2.001, 10.541], [4.971, 0.527, 5.581], [10.134, 6.423, 10.388], [1.742, 9.541, 5.389], [7.835, 5.041, 10.66], [8.966, 5.626, 8.282], [8.258, 1.922, 15.014], [10.36, 3.825, 13.289], [0.643, 9.047, 7.746], [0.4, 2.81, 6.509], [10.026, 2.184, 9.914], [2.182, 4.626, 6.05], [4.4, 7.176, 11.334], [0.953, 2.651, 13.249], [7.006, 9.18, 5.336], [5.868, 2.868, 6.025], [1.496, 6.551, 7.819], [10.315, 5.756, 5.99], [2.82, 7.04, 10.859], [6.298, 8.158, 9.792], [8.16, 8.385, 6.169], [7.26, 1.08, 10.676], [9.566, 7.437, 12.77], [10.125, 0.452, 6.118], [8.85, 5.644, 6.659], [0.473, 1.482, 11.012], [0.329, 9.528, 6.208], [2.348, 8.187, 9.8], [4.987, 1.571, 8.085], [8.485, 1.998, 10.298], [4.223, 5.697, 16.658], [9.874, 1.693, 7.09], [1.68, 7.168, 12.018], [7.441, 0.743, 12.289], [2.157, 7.042, 5.311], [7.829, 5.568, 13.648], [5.723, 8.219, 11.339], [2.658, 5.615, 10.109], [0.684, 3.975, 16.975], [5.635, 9.435, 7.501], [4.702, 1.822, 6.492], [6.578, 3.609, 8.387], [3.113, 8.473, 7.363], [1.697, 2.03, 11.936], [10.166, 4.362, 14.786], [1.97, 3.516, 8.398], [2.737, 4.054, 9.744], [10.328, 1.296, 8.575], [8.047, 4.34, 6.195], [5.442, 2.73, 9.136], [7.188, 3.207, 6.917], [5.518, 9.542, 5.887], [3.39, 2.107, 21.002], [10.39, 0.636, 22.395], [1.372, 7.557, 17.438], [6.886, 2.106, 21.006], [5.135, 4.594, 22.771], [5.141, 7.035, 22.822], [5.116, 8.692, 19.18], [5.142, 9.843, 22.768], [5.026, 0.693, 15.006], [6.739, 3.31, 17.179], [8.578, 8.786, 19.024], [3.319, 9.98, 18.623], [3.329, 8.318, 17.297], [0.083, 4.842, 18.742], [10.387, 4.634, 20.814], [10.384, 7.358, 21.009], [10.395, 9.885, 20.81], [2.823, 1.028, 12.376], [1.643, 9.84, 22.766], [5.209, 7.356, 17.598], [3.387, 4.635, 20.816], [3.528, 4.65, 18.67], [10.388, 2.109, 21.008], [6.76, 4.631, 18.658], [1.883, 5.959, 18.601], [3.388, 7.355, 21.012], [8.636, 4.594, 22.77], [9.896, 6.475, 17.897], [6.892, 7.354, 21.003], [1.726, 2.08, 17.573], [8.497, 7.757, 17.015], [2.333, 4.315, 14.914], [1.642, 1.782, 22.818], [3.391, 0.636, 22.393], [4.999, 1.702, 16.648], [8.634, 7.038, 22.829], [6.675, 8.725, 17.156], [1.611, 0.708, 19.025], [8.509, 0.858, 18.883], [3.394, 9.88, 20.811], [6.888, 5.888, 22.398], [8.636, 3.224, 21.297], [5.157, 3.487, 19.252], [3.066, 0.695, 16.945], [4.651, 5.481, 13.803], [8.743, 3.754, 18.879], [6.887, 0.638, 22.397], [8.638, 8.474, 21.294], [5.007, 0.657, 18.579], [1.636, 4.59, 22.77], [8.642, 9.847, 22.762], [5.086, 5.981, 19.023], [8.366, 2.08, 17.209], [1.638, 8.471, 21.294], [10.336, 8.931, 17.074], [1.51, 8.726, 19.157], [1.659, 3.435, 19.21], [5.136, 1.787, 22.824], [5.137, 3.226, 21.296], [5.141, 8.472, 21.295], [1.632, 7.032, 22.824], [6.889, 9.884, 20.813], [10.383, 5.886, 22.4], [6.789, 10.118, 18.663], [3.444, 3.177, 17.315], [1.639, 3.224, 21.294], [3.385, 5.886, 22.402], [6.342, 2.936, 13.178], [8.636, 1.787, 22.824], [6.889, 4.632, 20.815], [10.268, 10.22, 18.686], [10.34, 1.342, 17.206], [7.795, 2.139, 13.427], [4.833, 0.887, 12.949], [1.131, 6.429, 15.796], [5.292, 9.66, 11.8], [2.328, 3.24, 11.052], [6.92, 0.789, 16.967], [4.054, 4.727, 15.149], [7.13, 6.264, 17.497], [4.876, 3.298, 15.21], [8.224, 7.793, 15.008], [6.83, 7.515, 12.404], [6.398, 5.099, 12.247]]}, "structure_after_r2SCAN": {"cell_angstrom": [10.5, 10.5, 28.0], "elements": "Si O O O O Si Si O O O Si O Si O O Si Si O Si Si O O O O O O O Si O O Si O O O O O O O Si O Si Si O O Si O Si O O O O Si O O O O Si O O O Si O O Si O O Si O O Si Si Si O Hf Hf O O O O O O O O Hf O Hf O O O O O Hf O Hf O Hf O O O O O Hf Hf O O Hf Hf O O O O O Hf Hf O O O O Hf Hf O O O O Hf Hf O O O O Hf Hf O O Hf Hf O Hf Hf O O O Hf O V Y O O O O V O O O O Y", "tags": "000001011011011100101010101100101100001101100101011011011110000110100100221222121111112221212121122121112212111222111122122112111222222112212211111111111111", "positions_angstrom": [[2.89, 8.423, 5.746], [7.888, 6.806, 6.094], [8.286, 2.009, 7.073], [9.665, 8.575, 5.598], [4.387, 8.602, 5.171], [8.037, 7.107, 13.494], [6.776, 9.222, 8.628], [4.323, 3.804, 9.557], [8.894, 3.138, 12.67], [8.072, 8.752, 7.764], [0.1, 6.574, 11.912], [10.076, 3.801, 9.779], [1.938, 3.24, 6.813], [7.174, 10.476, 9.537], [0.253, 5.03, 12.361], [9.156, 5.196, 9.82], [1.843, 8.073, 8.287], [3.144, 2.26, 6.334], [0.76, 4.874, 15.556], [1.388, 6.0, 6.288], [5.875, 2.002, 10.528], [4.971, 0.527, 5.581], [10.092, 6.432, 10.385], [1.742, 9.541, 5.389], [7.8, 5.046, 10.653], [8.966, 5.626, 8.282], [8.092, 1.955, 15.009], [10.278, 3.805, 13.237], [0.643, 9.047, 7.746], [0.4, 2.81, 6.509], [9.993, 2.183, 9.904], [2.182, 4.626, 6.05], [4.359, 7.171, 11.309], [0.88, 2.64, 13.232], [7.006, 9.18, 5.336], [5.868, 2.868, 6.025], [1.496, 6.551, 7.819], [10.315, 5.756, 5.99], [2.773, 7.028, 10.863], [6.268, 8.151, 9.769], [8.16, 8.385, 6.169], [7.229, 1.077, 10.677], [9.5, 7.38, 12.79], [10.125, 0.452, 6.118], [8.85, 5.644, 6.659], [0.436, 1.482, 10.999], [0.329, 9.528, 6.208], [2.324, 8.182, 9.806], [4.987, 1.571, 8.085], [8.454, 1.982, 10.284], [4.013, 5.726, 16.52], [9.874, 1.693, 7.09], [1.628, 7.159, 12.018], [7.372, 0.764, 12.3], [2.157, 7.042, 5.311], [7.68, 5.553, 13.608], [5.674, 8.223, 11.303], [2.622, 5.6, 10.121], [0.446, 3.99, 16.914], [5.635, 9.435, 7.501], [4.702, 1.822, 6.492], [6.578, 3.609, 8.387], [3.113, 8.473, 7.363], [1.647, 2.023, 11.93], [9.985, 4.363, 14.706], [1.97, 3.516, 8.398], [2.722, 4.043, 9.75], [10.328, 1.296, 8.575], [8.047, 4.34, 6.195], [5.434, 2.738, 9.129], [7.188, 3.207, 6.917], [5.518, 9.542, 5.887], [3.099, 2.103, 20.941], [10.099, 0.632, 22.334], [1.105, 7.56, 17.394], [6.595, 2.102, 20.945], [4.844, 4.59, 22.71], [4.85, 7.031, 22.761], [4.843, 8.688, 19.115], [4.851, 9.839, 22.707], [4.83, 0.663, 14.987], [6.462, 3.302, 17.131], [8.296, 8.77, 18.97], [3.055, 9.979, 18.562], [3.049, 8.312, 17.25], [-0.189, 4.832, 18.681], [10.096, 4.63, 20.754], [10.093, 7.354, 20.948], [10.104, 9.881, 20.749], [2.756, 1.006, 12.372], [1.352, 9.836, 22.705], [4.944, 7.357, 17.526], [3.096, 4.631, 20.755], [3.244, 4.64, 18.616], [10.097, 2.105, 20.947], [6.474, 4.626, 18.596], [1.604, 5.952, 18.543], [3.097, 7.351, 20.951], [8.345, 4.59, 22.709], [9.623, 6.462, 17.849], [6.601, 7.35, 20.942], [1.46, 2.067, 17.51], [8.235, 7.743, 16.975], [2.131, 4.388, 14.847], [1.351, 1.778, 22.757], [3.1, 0.632, 22.332], [4.747, 1.704, 16.596], [8.343, 7.034, 22.768], [6.414, 8.719, 17.084], [1.354, 0.707, 18.97], [8.244, 0.846, 18.857], [3.103, 9.876, 20.75], [6.597, 5.884, 22.338], [8.345, 3.22, 21.236], [4.868, 3.483, 19.188], [2.807, 0.692, 16.889], [4.494, 5.459, 13.686], [8.463, 3.746, 18.818], [6.596, 0.634, 22.336], [8.347, 8.47, 21.233], [4.74, 0.652, 18.521], [1.345, 4.586, 22.709], [8.351, 9.843, 22.701], [4.789, 5.974, 18.94], [8.106, 2.084, 17.199], [1.346, 8.467, 21.233], [10.065, 8.928, 17.033], [1.222, 8.729, 19.103], [1.375, 3.424, 19.149], [4.845, 1.783, 22.764], [4.846, 3.222, 21.236], [4.85, 8.468, 21.234], [1.341, 7.028, 22.763], [6.598, 9.88, 20.752], [10.092, 5.882, 22.339], [6.523, 10.107, 18.603], [3.168, 3.188, 17.244], [1.348, 3.22, 21.234], [3.094, 5.882, 22.341], [6.238, 2.97, 13.133], [8.345, 1.783, 22.763], [6.598, 4.628, 20.754], [10.004, 10.218, 18.635], [10.075, 1.338, 17.17], [7.687, 2.178, 13.412], [4.76, 0.878, 12.932], [0.862, 6.451, 15.748], [5.244, 9.665, 11.759], [2.313, 3.229, 11.061], [6.672, 0.794, 16.929], [3.865, 4.741, 15.038], [6.861, 6.258, 17.453], [4.644, 3.286, 15.145], [8.058, 7.783, 14.962], [6.773, 7.523, 12.363], [6.279, 5.113, 12.164]]}, "run_times": ["melt and quench of 2 cells with the learned potential PET-MAD, 64 runs (156 atoms): 1,928 to 7,287 s each on 4 vCPUs (AMD EPYC, Intel Xeon).", "r²SCAN relaxation, 128 runs (156 atoms): 80 to 894 s each on 16 vCPUs (AMD EPYC, Intel Xeon).", "HSE06 single point, 4 runs (156 atoms): 507 to 569 s each on 16 vCPUs (AMD EPYC)."]}